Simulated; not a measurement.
{"formula": "C2H6ClNO4S2", "space_group": "P2_1/c", "property": "orbital make-up of the electronic states", "method": {"name": "r²SCAN+rVV10, with Löwdin's projections of the states", "program": "our DFT code", "known_error": "In our tests on 61 crystals, our DFT code and VASP agreed within 0.05 eV on a centre and 1 point on a share nine times in ten, but another choice of orbitals often changes a share by 10 to 60% of itself, and typically moves a centre by 0.1 eV, or by 0.3 for an early metal's d and 0.7 for a metal's p."}, "notes": ["Our DFT code projects the states on free atoms' orbitals, made orthogonal by Löwdin's method, and our own script averages over energy, so counts and shares are approximate.", "A shell's centre is the mean energy of the middle 80% of its filled states, over all its element's atoms, and its marks are the means around their 10% and 90% points. Its count includes its share of the bonds, so a formally empty shell has one too.", "What a shell has below the lowest energy that is counted, as in the 2s bands of N, O and F, is left out, so its count can be short.", "Energies are from the valence-band top, and states are counted down to −12 eV. A shell may have gaps between its marks, so its centre is a mean and needn't be a level. Weight in a distant band can pull a mark far out, and the centre too.", "The shares of the highest filled and the lowest empty state are means over any states that are degenerate with them. Those within 0.3 eV can differ, since a flatter band nearby can outweigh that state.", "The rest of the states lies in shells that aren't named, such as most elements' outer s, or in no orbital, as between the atoms.", "The remaining notes are on the crystal's structure and ground state.", "In a crystal of molecules, the gap in r²SCAN+rVV10 was typically 35 to 45% narrower than by G₀W₀ in our tests."], "values": {"filled_shells": {"C 2p": {"electrons_per_atom": 3.4, "centre_eV": -4.32, "lower_mark_eV": -6.6, "upper_mark_eV": -1.8}, "H 1s": {"electrons_per_atom": 0.6, "centre_eV": -4.84, "lower_mark_eV": -8.3, "upper_mark_eV": -2.7}, "O 2p": {"electrons_per_atom": 4.8, "centre_eV": -2.92, "lower_mark_eV": -6.4, "upper_mark_eV": -1.2}, "N 2p": {"electrons_per_atom": 3.6, "centre_eV": -4.18, "lower_mark_eV": -9.8, "upper_mark_eV": -0.1}, "S 3p": {"electrons_per_atom": 1.5, "centre_eV": -6.38, "lower_mark_eV": -9.6, "upper_mark_eV": -3.6}, "Cl 3p": {"electrons_per_atom": 4.8, "centre_eV": -2.44, "lower_mark_eV": -6.7, "upper_mark_eV": -0.1}}, "shares_within_0.3_eV_of_the_valence_band_top_percent": {"Cl 3p": 43, "N 2p": 40, "O 2p": 9, "C 2p": 3, "H 1s": 1, "S 3p": 1, "the rest": 4}, "shares_within_0.3_eV_of_the_conduction_band_bottom_percent": {"Cl 3p": 42, "N 2p": 20, "S 3p": 6, "O 2p": 5, "C 2p": 1, "H 1s": 1, "the rest": 24}, "shares_of_the_highest_filled_state_percent": {"Cl 3p": 47, "N 2p": 40, "O 2p": 6, "C 2p": 2, "H 1s": 1, "the rest": 4}, "shares_of_the_lowest_empty_state_percent": {"Cl 3p": 41, "N 2p": 20, "S 3p": 6, "O 2p": 4, "C 2p": 2, "H 1s": 1, "the rest": 26}}, "structure": {"cell": {"a": 7.655, "b": 10.019, "c": 11.675, "beta": 127.56}, "sites": [["C", "4e", 0.0195, 0.124, 0.3228], ["C", "4e", 0.371, 0.0284, 0.1098], ["H", "4e", 0.0334, 0.5271, 0.2304], ["H", "4e", 0.1189, 0.6911, 0.217], ["H", "4e", 0.1227, 0.116, 0.44], ["H", "4e", 0.2222, 0.0868, 0.0381], ["H", "4e", 0.379, 0.5556, 0.5539], ["H", "4e", 0.5183, 0.0897, 0.161], ["O", "4e", 0.0471, 0.2072, 0.1219], ["O", "4e", 0.1454, 0.588, 0.6834], ["O", "4e", 0.2721, 0.1764, 0.8585], ["O", "4e", 0.45, 0.1242, 0.6613], ["N", "4e", 0.3919, 0.092, 0.3476], ["S", "4e", 0.173, 0.2037, 0.2766], ["S", "4e", 0.3628, 0.54, 0.7446], ["Cl", "4e", 0.3503, 0.6633, 0.0501]], "relaxed_in": "r²SCAN+rVV10", "starting_structure": "a measured one from the Crystallography Open Database"}, "ground_state": {"method": "r²SCAN+rVV10", "program": "our DFT code", "energy_above_hull_meV_per_atom": 374, "magnetic_order": "none"}, "notes_on_the_results": {"notes": ["The remaining notes are on the crystal's structure and ground state.", "Its volume ends 5% smaller than in the measured structure from which it began. The calculation leaves out thermal and zero-point expansion."]}, "run_times": {"this_property": ["Our DFT code, r²SCAN+rVV10 single point with density of states (64 atoms, 36 k-points, 288-point k-mesh for the density of states): 3.9 min on 16 vCPUs (Intel Xeon)."]}}